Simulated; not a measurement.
{"formula": "Ba5Ru2O9Br2", "space_group": "P6_3/mmc", "property": "Bader charges", "method": {"name": "r²SCAN, with Bader's analysis of the density", "program": "our DFT code", "known_error": "In our tests on over 100 crystals, our DFT code's and VASP's mean charges of an element differed by 0.01 e in the median, and by about 0.3 e at most, in perchlorates, where our DFT code's match a calculation with all the electrons."}, "notes": ["Sites are numbered by element in the order of the structure's list, and are given only where an element's atoms differ by 0.05 e or more.", "A Bader charge is not an oxidation state: in a salt it's usually smaller, and in an alloy it also counts how the atoms share the space.", "Our own script averages the atoms' charges, and gives any maximum of the density on a bond between two like atoms of a non-metal or metalloid to those atoms.", "The remaining notes are on the crystal's structure and ground state.", "r²SCAN can choose the wrong magnetic order, or give one to a crystal that really has none."], "caution": "The crystal's structure or ground state is in some doubt; see the notes after the results.", "structure": {"cell": {"a": 5.847, "c": 25.781}, "sites": [["Ba", "2c", "1/3", "2/3", 0.25], ["Ba", "4f", "1/3", "2/3", 0.0873], ["Ba", "4f", "1/3", "2/3", 0.6735], ["Ru", "4e", 0, 0, 0.1955], ["O", "6h", 0.8493, 0.6986, 0.25], ["O", "12k", 0.1598, 0.3196, 0.1588], ["Br", "4f", "1/3", "2/3", 0.546]], "relaxed_in": "r²SCAN", "starting_structure": "a calculated one from the Materials Project"}, "values": {"mean_charges_e": {"Ba": 1.6, "Ru": 2.04, "O": -1.16, "Br": -0.82}, "charges_of_unlike_sites_e": {"O1": -1.21, "O2": -1.13}, "mean_basin_volumes_Å3": {"Ba": 24.8, "Ru": 9.9, "O": 14.1, "Br": 43.8}}, "ground_state": {"method": "r²SCAN", "program": "our DFT code", "energy_above_hull_meV_per_atom": 0, "magnetic_order": "antiferromagnetic"}, "notes_on_the_results": {"notes": ["The basins leave out 6% of the cell, where the density is under 0.001 electrons per bohr³.", "The remaining notes are on the crystal's structure and ground state.", "Against the structure on which the magnetic orders were first compared, the lowest one's relaxation shifts atoms by up to 0.13 Å.", "Without a U, the gap in r²SCAN of a compound with moments on an open d shell can be several times too narrow.", "The ground state leaves out spin–orbit coupling, which is strong on Ru, and can change or remove the moments, and with them the order and any gap."]}, "run_times": {"this_property": ["Our DFT code, r²SCAN single point with Bader charges (72 atoms, 30 k-points, spin-polarised): 4.2 min on 16 vCPUs (AMD EPYC)."]}}